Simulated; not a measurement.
{"film": "Al3Sc", "face": "Al₃Sc(111)", "precursor": "ScBr3", "co_reactants": ["AlH3(N(CH3)3)"], "about": "A calculated cycle of thermal atomic layer deposition (ALD), in growth on one face of the film itself, so it says nothing of nucleation on another material. Its values are calculated, and use a measurement only where they say so. The precursor and the process may never have been tried, and volatility wasn't calculated. * marks an adsorbed species, (g) a gas and (s) a solid. Formulas show which atoms are joined, and no multiple bonds.", "caveat": "In rev-vdW-DF2's tests of this slab with Cl, CO and an adatom, a finer k-mesh than the energies' moved an energy of adsorption by up to 0.03 eV (2.3%), a wider cell (where the site was the same) by 0.04 eV (2.8%), and more held layers by 0.11 eV (7.6%), where the percentages are of those energies' mean size.", "series": ["Thermal ALD on Al₃Sc(111) with AlH3(N(CH3)3), in which the metal's precursor changes", "Thermal ALD on Al₃Sc(111) from ScBr3, in which the co-reactant changes", "Thermal ALD from ScBr3 and AlH3(N(CH3)3), in which the film or its face changes"], "conditions": "ScBr3 at 10 Pa for 2 s, then AlH3(N(CH3)3) at 100 Pa for 10 s, each followed by 5 s in vacuum. Single ScBr3 units are in equilibrium with larger molecules, which are taken to land as such units with no barrier.", "method": {"slab": "The slab was cut from the crystal at rev-vdW-DF2's lattice (a = 4.094 Å), and is 7.3 Å thick, with its lowest 50% of atoms held and Al and Sc outermost. In rev-vdW-DF2 it had the lowest surface energy of 9 endings of 5 low-index faces that aren't polar, each in its smallest cell, at chemical potentials midway between those of the film's equilibria with its two neighbouring solids.", "dft": "Plane-wave PAW DFT in our DFT code. Each adsorbed fragment and each step was calculated alone on a slab about 11 to 14 Å wide. Learned potentials proposed poses and paths, and rev-vdW-DF2 gave the structures and the adsorbates' harmonic vibrations. r²SCAN+rVV10, optB88-vdW and RPBE are single points on those. optB88-vdW is close kin to rev-vdW-DF2, so their agreement shows little. RPBE has no dispersion, and can leave a molecule unbound on those structures, which acts as a false barrier to its landing, so its kinetics means little for bulky precursors.", "network": "The steps were listed by rule: the loss of each ligand, the scissions of small fragments, chosen transfers of H and of ligands, and the ways to volatile products. A step outside that list may be faster. A metal complex or silane that any of our cycles doses is taken only in the pose in which it lands, even where a step makes it on the face. Some have a form that is lower by 0.2 to about 2 eV, so such a step can be far too slow. A larger ligand breaks down only by the one or two routes that a rough search with the learned potential PET-MAD found easiest, and takes H in one order. That choice matters: for one Ru precursor, adding other cycles' carbon fragments cut the growth 7 to 600 times, and the precursor's own deposition thousands of times. The co-reactant by itself runs on all this cycle's steps, which depend on the precursor's ligands, so its own deposit, and whether growth counts as self-limited, can differ greatly between cycles on one face.", "rates": "Harmonic transition-state theory, on the adsorbates' own modes less a saddle's lowest, with those under 50 cm⁻¹ raised to that, and ideal gases with their full entropy. There's no tunnelling, and equivalent paths count once. Diffusion and a molecule's landing in its adsorbed state are assumed to have no barrier. An atom joins or leaves a solid, with no barrier, as a bare adatom. On a flat face a lone one usually lies well above the solid, so the last ligand may leave more easily at a real step or island. A metal atom can also do so with one of the face's O, as at a kink, and in a further run with one halogen. Either can give etching, which may or may not be real. Where DFT's layers of a compound film's own elements, or of Al or Zn, gather into islands, atoms also pass straight between those and the solids, which can speed etching as well as growth, though a step's values are a lone adatom's. Other atoms first have to leave theirs.", "simulation": "Our own mean-field rate equations, with 15 sites a nm² and nothing fitted to measurements, ran from the clean face for up to 100 cycles. Residues can go on building up for thousands, so even a growth that isn't marked as still changing may later fall, or stop. By-products never return, one with a metal, Si or B but no C or H leaves no faster than its vapour pressure in that functional allows (where it isn't also a reactant, and the calculated solids and 100 Pa of O2 can make it up; RPBE's is often many powers of ten above the others', and can give false etching), and the face keeps its structure. In a cycle, residues stay on top and block the face, and a solid that their chemical potentials favour is only noted. The precursor was also run by itself, on the steps that all its cycles on this face share, and once more with its metal's carbides, nitrides, oxides and phosphides free to grow and one atomic layer of the film within reach. Any carbon of its own can also become graphite, with no barrier, in a third such run, and in no other. In those three its own O, and its N except on a nitride, are crowded as its other fragments are. No other solid has a surface of its own, so the model can miss the growth of an oxide that ends a real window. The cycles ended sooner only where they repeated exactly, or were very slow to integrate. Any others are marked as still changing if their deposit varied by over 5% plus 0.005 atoms a nm² in the last 30, unless they swing. A swing's mean can depend on the time steps. The metal and each calculated compound of the film's two elements can grow, with no barrier to nucleation or to mixing, though a bare metal atom reaches a compound only through its pure solid, and one atomic layer of the earlier film can react in each cycle, or in the whole of a reactant's run by itself. Many windows rest on that depth. Bare foreign adatoms that are under 1e-20 a site name no solid, unless the face also holds islands of them, or bare carbon chains.", "crowding": "A fragment's binding weakens as in DFT's layers of it, or of one with the same two or more atoms other than H, and steeply beyond the densest, which a small cell can make too sharp for a large ligand. Any other, and NH3, is raised by the layer's spreading pressure times its van der Waals footprint, and if it's volatile by at most its binding. Any attraction in DFT's layers is left out, unless single atoms gather into islands. A gas with a calculated vapour pressure counts as volatile above 1e-4 Pa, a sharp switch that can itself start or stop the growth. Only this cycle's own layers lend their curves, so another cycle on this face may crowd the same fragment differently. A molecule that may lie on top of the layer takes almost no room, so one that evaporates slowly can pile up past a layer. A metal complex's saddle is raised as its reactants are, and any other by the mean of its two sides. There are no hydrogen bonds between unlike species, so NH3 and H2O are hindered too much. In 5678 of our rev-vdW-DF2 calculations of a fragment or a saddle in a layer of another, made after this rule was chosen, the mean rise was 0.52 eV, and 0.80 eV by this rule, whose mean error was 0.50 eV (77% of the rises' mean size). 40% of those layers were of O, CO, Cl or F, and 75% on pure metals. A full layer can jam, since a step's products need their whole size in it, which can give a false lack of growth. Growth can be very sensitive to those sizes: making one residue 7% smaller cut one cycle's a hundredfold, and giving fragments that differ only in H their own sizes, in place of one, moved some onsets by over 200 K, in several functionals alike. The model also assumes that H crowds only H, that bare metal atoms crowd only each other, that a co-reactant's own O, N, halogen, Si, B, Al or Zn species crowd only each other (but for O beside a halide or oxide precursor), and that all the rest crowd each other. In DFT's layers those groups do crowd each other. The assumption stands in for a real layer's defects and for reactions on top of it, so the groups' amounts can add up to more than a real face holds. One further run has a single group. Where a layer was calculated in two cells, and its lone fragment binds more strongly in the wider one than in the narrower, that gain is left out, as is any smaller repulsion. Once off its Al, the alane's amine is crowded with the precursor's residues, on its own layer's curve, but is raised by at most its binding."}, "checks_against_measurements": ["This model missed our pass mark against published processes (70% of each outcome right, and temperatures within 50 K, better than guessing their median and 75% in order). So did an earlier version, whose cases guided its changes. It ran at its own doses, on flat faces, and is fitted to no case, but wasn't built blind to any. Growth counted, self-limited or not, at any temperature that the paper tried, unless one foreign solid stayed favoured. The figures are rev-vdW-DF2's. Its new cases are too few for a pass. Of 6 processes that grew the metal, it grew it in 3, but all of those are just old cases with one more dose. In 6 that grew an oxide or a nitride, it grew no metal, but nothing else either. For 7 precursors, its temperatures of decomposition were a mean 219 K from the published ones (42% of the absolute temperature; +162 K with its sign), or 120 K (23%; +40 K) if their carbon can become graphite, against 85 K for guessing their median. Many of the published ones are only upper bounds, and one is disputed. On the old cases, which are no test of the changes, it grew the metal in 19 of the 24 that did (RPBE in 4, and rev-vdW-DF2 in 2 if every adsorbate crowds every other), and wrongly in 3 of the 11 that didn't. It was off by 78 K (16%; +58 K) in 18 lowest reported temperatures of growth, against 47 K for guessing, and by 267 K (50%; +255 K) in 8 of decomposition, or 126 K (24%; +37 K) with graphite, against 86 K. Temperatures outside 50 to 650 °C count as those ends, and without graphite 9 of the 15 precursors didn't decompose below 650 °C. Most of the processes that grew the metal burn the ligands of Ru, Rh or Ir, and none confirms the model's growth from a chloride, or of a silicide or an aluminide.", "Against the tabulated enthalpies of 26 whole reactions of 12 precursors (halides, carbonyls and RuO₄), for each molecule of precursor, the mean absolute error was 1.57 eV (47% of the mean size) in rev-vdW-DF2, 1.59 (47%) in r²SCAN+rVV10, 1.94 (57%) in optB88-vdW and 1.76 (52%) in RPBE. Every one was too far uphill in every method, so the methods' spread doesn't show this error. VASP repeated three of them in all but RPBE, and was a further 0.05 to 0.36 eV uphill (2% to 13% of the error). In rev-vdW-DF2, 93 differences between them of over 0.3 eV (5.1 on average) were 15% off, and 95% had the right sign. So rev-vdW-DF2 missed our pass mark (0.5 eV and 15%). For 3 that burn two precursors' ligands, the mean absolute error was 5.53 eV (8.9% of the mean size) in rev-vdW-DF2, 4.46 (7.1%) in r²SCAN+rVV10, 5.67 (9.1%) in optB88-vdW and 4.88 (7.8%) in RPBE. So rev-vdW-DF2 missed our pass mark (the same).", "Against 15 barriers of small molecules on Ru, Rh, Ir and NiAl, derived from measurements (three are those of functionals that match molecular beams, one of them RPBE), the mean absolute error was 0.41 eV (46% of the mean size) in rev-vdW-DF2, 0.50 (55%) in r²SCAN+rVV10, 0.35 (39%) in optB88-vdW and 0.16 (18%) in RPBE. On average rev-vdW-DF2 put the 7 from the gas 0.56 eV (77%) too low, the 5 splittings on the surface 0.29 eV (31%) too low and the 3 recombinations 0.28 eV (22%) too high. In rev-vdW-DF2, 29 differences between them of over 0.2 eV (0.87 on average) were 58% off, and 86% had the right sign. So rev-vdW-DF2 missed our pass mark (0.2 eV and 25%, with differences under 50% off and 85% right in sign). RPBE met it. Trends between faces are barely tested. No measured case had a halogen, a precursor or a large ligand, or was on Mo or a silicide.", "Against 9 binding energies of H, O and small molecules on Ru, Rh and Ir, derived from measurements, the mean absolute error was 0.33 eV (29% of the mean size) in rev-vdW-DF2, 0.49 (43%) in r²SCAN+rVV10, 0.33 (29%) in optB88-vdW and 0.29 (25%) in RPBE. In rev-vdW-DF2, all of them were too strong. RPBE's error is mostly that of NH₃ and two alkanes, which it binds too weakly or not at all. In rev-vdW-DF2, 7 differences between them of over 0.2 eV (0.61 on average) were 25% off, and 100% had the right sign. So rev-vdW-DF2 missed our pass mark (0.2 eV and 25%, with differences under 50% off and 85% right in sign). Trends between faces are barely tested. No measured case had a halogen, a precursor or a large ligand, or was on Mo or a compound."], "this_network": {"fragments": 63, "steps": {"with a saddle": 95, "with no saddle on their lowest proposed path": 6, "with an estimated top": 1, "dropped, since a fragment of theirs falls apart by itself": 1}, "layers": 15}, "how_steps_are_given": "Each functional's list is the reaction energy and the barrier (electronic, in eV), and log10 of the rate constant per second at 200, 300 and 400 °C. All are for the bare face, and count from reactants that lie apart, so crowding changes them. A rate is the constant times each reactant's coverage, and a landing's is for one site at its dose's pressure. The bonds and the prefactor are rev-vdW-DF2's, and the prefactor goes with the electronic barrier at 300 °C. The lists of fastest steps rank only scissions, chosen transfers and desorption, and not additions or most other reverse steps, which may be faster.", "cycle": {"simulation": "rev-vdW-DF2's at 375 °C", "outcome": "the cycles deposit an excess of the co-reactant's metal, off the film's composition, with solid AlN favoured; the co-reactant by itself, from the clean face, goes on depositing its own metal", "its last cycle's balance for each Sc atom, to two figures, without traces but with side reactions, which an endless supply of gas can make huge": "1200 AlH3(N(CH3)3)(g) + 0.55 [ScBr3]2(g) → 0.99 Al3Sc(s) + 1200 Al(s) + 0.11 ScBr3(g) + 3 AlBr(g) + 1200 N(CH3)3(g) + 1800 H2(g)", "route": "One closed route along that cycle's net flows, for one unit of Al3Sc. Others run beside it, so its net reaction needn't be the balance.", "net": {"reaction": "6 AlH3(N(CH3)3)(g) + 1/2 [ScBr3]2(g) → Al3Sc(s) + 3 AlBr(g) + 6 N(CH3)3(g) + 9 H2(g)", "electronic energy, and free energy at 200, 300 and 400 °C with each gas at 1 bar, in eV": {"rev-vdW-DF2": [4.67, -2.64, -4.06, -5.48], "r²SCAN+rVV10": [6.12, -1.19, -2.6, -4.03], "optB88-vdW": [5.57, -1.75, -3.16, -4.59], "RPBE": [3.14, -4.18, -5.59, -7.02]}, "agreement": "The functionals agree on the sign at 300 °C, where they differ by up to 2.99 eV, or 78% of its mean size.", "by_other_methods": {"about": "Enthalpy at 298 K, partly from measurement. The gases and the solid's free atoms are in each method, in Gaussians, with rev-vdW-DF2's vibrations. The atoms condense by their elements' measured enthalpies of sublimation (CRC Handbook, 2000), and a compound forms from its elements in rev-vdW-DF2. It has no spin–orbit coupling, whose lowering of a heavy atom would put deposition further downhill. No rate or simulation uses it. Against the tabulated enthalpies of 12 reductions of gaseous halides and oxides by H₂, the mean absolute error was 0.46 eV (20% of the mean size) in ωB97M-V, 0.55 (23%) in ωB97M(2) and 0.35 (15%) in CCSD(T). So ωB97M-V missed our pass mark (0.5 eV and 15%). On the 26 reactions by which the slabs' methods were checked, the mean absolute error was 0.72 eV (21% of the mean size) in ωB97M-V, 0.85 (25%) in ωB97M(2) and 0.32 (9.4%) in CCSD(T). On the 3 that burn ligands, the mean absolute error was 1.68 eV (2.7% of the mean size) in ωB97M-V, 1.68 (2.7%) in ωB97M(2) and 0.32 (2.1%) in CCSD(T) (on the 1 that gave a value). No scored case had Rh or Ir.", "enthalpy_at_25_°C_eV": {"CCSD(T)": 5.54, "ωB97M-V": 5.15, "ωB97M(2)": 5.44}}}, "doses": [{"dose": "ScBr3", "sum": "1/2 [ScBr3]2(g) → ScBr3*", "steps": [{"step": "[ScBr3]2(g) → 2 ScBr3*", "times": "1/2", "rev-vdW-DF2": [-4.5, 0.0, 3.5, 3.5, 3.3], "r²SCAN+rVV10": [-4.66, 0.0, 3.5, 3.5, 3.4], "optB88-vdW": [-4.59, 0.0, 3.5, 3.5, 3.4], "RPBE": [-2.47, 0.0, 3.5, 2.8, 1.2]}]}, {"dose": "AlH3(N(CH3)3)", "sum": "6 AlH3(N(CH3)3)(g) + ScBr3* → Al3Sc(s) + 3 AlBr(g) + 6 N(CH3)3(g) + 9 H2(g)", "steps": [{"step": "AlH3(N(CH3)3)(g) → AlH3(N(CH3)3)*", "times": "6", "rev-vdW-DF2": [-1.5, 0.0, 4.9, 4.9, 4.9], "r²SCAN+rVV10": [-1.63, 0.0, 4.9, 4.9, 4.9], "optB88-vdW": [-1.5, 0.0, 4.9, 4.9, 4.9], "RPBE": [-0.69, 0.0, 4.9, 4.9, 4.9]}, {"step": "AlH3(N(CH3)3)* → AlH2(N(CH3)3)* + H*", "times": "6", "note": "Its lowest proposed path had no saddle. Any further barrier is the height of a pose on that path over the lowest one.", "rev-vdW-DF2": [-0.47, 0.0, 13.0, 13.1, 13.1], "r²SCAN+rVV10": [-0.5, 0.0, 13.0, 13.1, 13.1], "optB88-vdW": [-0.45, 0.0, 13.0, 13.1, 13.1], "RPBE": [-0.44, 0.0, 13.0, 13.1, 13.1], "log10_prefactor": 13.1}, {"step": "AlH2(N(CH3)3)* → AlH(N(CH3)3)* + H*", "times": "6", "rev-vdW-DF2": [-0.03, 0.39, 9.3, 10.0, 10.4], "r²SCAN+rVV10": [-0.12, 0.34, 9.9, 10.5, 10.8], "optB88-vdW": [0.01, 0.45, 8.8, 9.5, 10.0], "RPBE": [0.03, 0.42, 9.1, 9.8, 10.3], "bonds_at_the_saddle": "Al–H 1.98 Å", "log10_prefactor": 13.4}, {"step": "AlH(N(CH3)3)* → Al(N(CH3)3)* + H*", "times": "6", "rev-vdW-DF2": [-0.27, 0.31, 10.3, 10.9, 11.2], "r²SCAN+rVV10": [-0.46, 0.19, 11.6, 11.9, 12.1], "optB88-vdW": [-0.26, 0.33, 10.1, 10.6, 11.0], "RPBE": [-0.33, 0.32, 10.2, 10.7, 11.1], "bonds_at_the_saddle": "Al–H 2.30 Å", "log10_prefactor": 13.6}, {"step": "Al(N(CH3)3)* → Al* + N(CH3)3*", "times": "6", "rev-vdW-DF2": [0.03, 0.62, 7.4, 8.5, 9.2], "r²SCAN+rVV10": [0.16, 0.83, 5.1, 6.6, 7.7], "optB88-vdW": [0.01, 0.6, 7.6, 8.6, 9.4], "RPBE": [0.2, 0.52, 8.5, 9.4, 10.0], "bonds_at_the_saddle": "Al–N 3.21 Å", "log10_prefactor": 13.9}, {"step": "N(CH3)3* → N(CH3)3(g)", "times": "6", "rev-vdW-DF2": [1.02, 1.02, 6.6, 8.2, 9.4], "r²SCAN+rVV10": [1.1, 1.1, 5.8, 7.6, 8.8], "optB88-vdW": [1.09, 1.09, 5.9, 7.6, 8.9], "RPBE": [0.22, 0.22, 13.0, 13.1, 13.1], "log10_prefactor": 17.2}, {"step": "ScBr3* → ScBr2* + Br*", "rev-vdW-DF2": [0.66, 4.1, 5.6, 6.6], "r²SCAN+rVV10": [0.68, 0.87, 3.3, 4.9, 6.0], "optB88-vdW": [0.7, 0.81, 3.9, 5.4, 6.5], "RPBE": [0.65, 0.76, 4.5, 5.9, 6.9], "bonds_at_the_saddle": "Sc–Br 4.55 Å", "log10_prefactor": 12.5}, {"step": "ScBr2* → ScBr* + Br*", "rev-vdW-DF2": [0.84, 0.92, 2.7, 4.4, 5.6], "r²SCAN+rVV10": [0.9, 1.03, 1.6, 3.5, 4.8], "optB88-vdW": [0.88, 0.93, 2.6, 4.3, 5.5], "RPBE": [0.88, 0.94, 2.5, 4.3, 5.5], "bonds_at_the_saddle": "Sc–Br 4.42 Å", "log10_prefactor": 12.5}, {"step": "ScBr* → Sc* + Br*", "rev-vdW-DF2": [0.92, 1.0, 1.8, 3.7, 5.0], "r²SCAN+rVV10": [1.03, 1.15, 0.2, 2.4, 3.9], "optB88-vdW": [0.96, 1.01, 1.7, 3.5, 4.9], "RPBE": [1.0, 1.06, 1.2, 3.2, 4.5], "bonds_at_the_saddle": "Sc–Br 4.33 Å", "log10_prefactor": 12.5}, {"step": "Al* + Br* → AlBr*", "times": "3", "rev-vdW-DF2": [0.16, 0.29, 9.4, 9.9, 10.3], "r²SCAN+rVV10": [0.09, 0.41, 8.2, 8.9, 9.5], "optB88-vdW": [0.16, 0.27, 9.7, 10.1, 10.5], "RPBE": [-0.17, 0.25, 9.8, 10.3, 10.6], "bonds_at_the_saddle": "Al–Br 3.08 Å", "log10_prefactor": 12.5}, {"step": "AlBr* → AlBr(g)", "times": "3", "rev-vdW-DF2": [2.04, 2.04, -5.0, -1.3, 1.2], "r²SCAN+rVV10": [2.55, 2.55, -10.4, -5.9, -2.7], "optB88-vdW": [1.99, 1.99, -4.4, -0.9, 1.6], "RPBE": [1.82, 1.82, -2.6, 0.6, 2.8], "log10_prefactor": 16.6}, {"step": "2 H* → H2*", "times": "9", "note": "Its top is the highest of several saddles.", "rev-vdW-DF2": [0.59, 1.05, 2.3, 4.3, 5.6], "r²SCAN+rVV10": [0.71, 1.14, 1.3, 3.5, 4.9], "optB88-vdW": [0.6, 1.1, 1.8, 3.8, 5.2], "RPBE": [0.52, 1.03, 2.5, 4.4, 5.8], "bonds_at_the_saddle": "H–H 1.01 Å", "log10_prefactor": 13.5}, {"step": "H2* → H2(g)", "times": "9", "rev-vdW-DF2": [0.28, 0.28, 11.8, 12.1, 12.3], "r²SCAN+rVV10": [0.3, 0.3, 11.5, 11.9, 12.2], "optB88-vdW": [0.27, 0.27, 11.9, 12.2, 12.4], "RPBE": [0.09, 0.09, 13.0, 13.1, 13.1], "log10_prefactor": 14.6}, {"step": "Sc* → Sc(s)", "reaction_energy_eV": {"rev-vdW-DF2": -0.43, "r²SCAN+rVV10": -0.4, "optB88-vdW": -0.45, "RPBE": -0.41}}, {"step": "1/3 Sc(s) + Al* → 1/3 Al3Sc(s)", "times": "3", "reaction_energy_eV": {"rev-vdW-DF2": -0.69, "r²SCAN+rVV10": -0.7, "optB88-vdW": -0.63, "RPBE": -0.69}}]}]}, "competing_reactions": {"fastest_steps_of_each_reactant_and_ligand": {"ScBr3*": [{"step": "ScBr3* → ScBr2* + Br*", "values": "as above"}, {"step": "ScBr3* + Al* → ScBr2* + AlBr*", "rev-vdW-DF2": [0.81, 0.95, 2.4, 4.2, 5.4], "r²SCAN+rVV10": [0.77, 0.95, 2.4, 4.1, 5.4], "optB88-vdW": [0.86, 0.98, 2.1, 3.9, 5.2], "RPBE": [0.48, 0.71, 4.9, 6.3, 7.2], "bonds_at_the_saddle": "Sc–Br 4.57 Å, Br–Al 2.36 Å", "log10_prefactor": 12.5}, {"step": "ScBr3* + AlH3* → AlH3Br* + ScBr2*", "note": "Its top is the highest of several saddles.", "rev-vdW-DF2": [1.16, 1.16, 0.6, 2.8, 4.5], "r²SCAN+rVV10": [1.23, 1.23, -0.2, 2.2, 4.0], "optB88-vdW": [1.13, 1.13, 0.9, 3.1, 4.7], "RPBE": [0.98, 0.98, 2.4, 4.4, 5.8], "bonds_at_the_saddle": "Sc–Br 3.50 Å, Al–Br 2.47 Å", "log10_prefactor": 13.1}, {"step": "ScBr3* → ScBr3(g)", "rev-vdW-DF2": [3.21, 3.21, -15.8, -10.0, -6.0], "r²SCAN+rVV10": [3.36, 3.36, -17.4, -11.3, -7.1], "optB88-vdW": [3.29, 3.29, -16.6, -10.7, -6.5], "RPBE": [1.97, 1.97, -2.6, 0.9, 3.3], "log10_prefactor": 18.3}], "AlH3(N(CH3)3)*": [{"step": "AlH3(N(CH3)3)* → AlH2(N(CH3)3)* + H*", "values": "as above"}, {"step": "AlH3(N(CH3)3)* → AlH3* + N(CH3)3*", "rev-vdW-DF2": [-0.04, 0.65, 7.0, 8.2, 9.0], "r²SCAN+rVV10": [-0.02, 0.76, 5.9, 7.2, 8.2], "optB88-vdW": [-0.02, 0.63, 7.3, 8.4, 9.2], "RPBE": [0.14, 0.52, 8.5, 9.4, 10.0], "bonds_at_the_saddle": "Al–N 3.50 Å", "log10_prefactor": 13.9}, {"step": "AlH3(N(CH3)3)* → AlH3(N(CH3)3)(g)", "rev-vdW-DF2": [1.5, 1.5, 1.8, 4.4, 6.2], "r²SCAN+rVV10": [1.63, 1.63, 0.4, 3.3, 5.3], "optB88-vdW": [1.5, 1.5, 1.8, 4.4, 6.2], "RPBE": [0.69, 0.69, 10.4, 11.5, 12.2], "log10_prefactor": 17.6}], "N(CH3)3*": [{"step": "N(CH3)3* → N(CH3)3(g)", "values": "as above"}, {"step": "N(CH3)3* → CH3N(CH2)CH3* + H*", "rev-vdW-DF2": [-0.01, 1.23, 1.7, 3.7, 5.1], "r²SCAN+rVV10": [-0.04, 1.33, 0.7, 2.8, 4.4], "optB88-vdW": [0.0, 1.29, 1.1, 3.2, 4.7], "RPBE": [0.23, 1.42, -0.2, 2.1, 3.7], "bonds_at_the_saddle": "C–H 1.65 Å", "log10_prefactor": 14.6}]}, "the_precursor_alone": {"about": "One dose and purge of the precursor on the clean face at 400 °C, in rev-vdW-DF2's simulation.", "gases_given_off_less_taken_up_per_nm2": {"[ScBr3]2(g)": -1.1, "ScBr3(g)": -0.4, "AlBr(g)": 0.038}, "left_on_each_nm2": {"ScBr3*": 2.5, "Al*": 0.26}, "one_of_its_routes": "[ScBr3]2(g) → 2 ScBr3*", "steps": [{"step": "[ScBr3]2(g) → 2 ScBr3*", "values": "as above"}]}, "by_thermodynamics": {"about": "Each reactant's most favourable overall reaction by itself or with the film, whatever its rate, among the calculated solids and this network's gases, by rev-vdW-DF2's free energy at 300 °C.", "ScBr3": {"reaction": "[ScBr3]2(g) → 2 ScBr3(s)", "electronic energy, and free energy at 200, 300 and 400 °C with each gas at 1 bar, in eV": {"rev-vdW-DF2": [-2.66, -1.45, -1.22, -0.98], "r²SCAN+rVV10": [-3.05, -1.84, -1.6, -1.37], "optB88-vdW": [-3.05, -1.84, -1.6, -1.37], "RPBE": [-0.47, 0.73, 0.97, 1.2]}, "agreement": "The functionals disagree on the sign at 300 °C, where they differ by up to 2.57 eV, or 191% of its mean size."}, "AlH3(N(CH3)3)": {"reaction": "Al3Sc(s) + AlH3(N(CH3)3)(g) → Al4C3(s) + ScN(s) + 6 H2(g)", "electronic energy, and free energy at 200, 300 and 400 °C with each gas at 1 bar, in eV": {"rev-vdW-DF2": [-2.34, -5.94, -6.46, -7.01], "r²SCAN+rVV10": [-2.58, -6.18, -6.71, -7.25], "optB88-vdW": [-2.86, -6.46, -6.99, -7.53], "RPBE": [-0.95, -4.55, -5.07, -5.62]}, "agreement": "The functionals agree on the sign at 300 °C, where they differ by up to 1.92 eV, or 30% of its mean size."}}, "decomposition_in_the_gas": {"method": "Single points in Gaussian bases in our DFT code, on PBE0-D3(BJ) structures, for the single steps that a search with the learned potential OrbMol-v2 found likeliest. Saddles have transition-state theory's rates, and bonds that break without one a ceiling, from rejoining at every collision. The rates are for 10 Pa of the vapour in 100 Pa of N2, and are forward ones alone, so less is lost where the products rejoin. Surfaces, chains and routes of several steps aren't counted, and can be far faster. Against 5 measured rates of silanes' and aluminium alkyls' eliminations at high pressure, the rates were off by a mean factor of 18.1 in ωB97M-V, 19.8 in PBE0-D3(BJ) and 86.0 in r²SCAN-D4. As free-energy barriers, in ωB97M-V, 8 differences between them of over 0.2 eV (0.68 on average) were 29% off, and 100% had the right sign. So ωB97M-V missed our pass mark (tenfold, with differences under 50% off and 85% right in sign). No transition metal's rate was checked, nor the slowing at low pressure. These rates aren't in the simulation.", "ScBr3": {"fastest_at_400_°C": "ScBr3 → ScBr2 + Br", "doubts": ["Some of these results are doubtful; see the notes after them."], "log10 of the calculated channels' forward rate per second at 200, 300 and 400 °C": {"ωB97M-V": [-34.6, -25.2, -18.7], "PBE0-D3(BJ)": [-36.3, -26.6, -19.9], "r²SCAN-D4": [-37.4, -27.5, -20.7], "ωB97M(2)": [-37.2, -27.4, -20.6], "CCSD(T)": [-40.9, -30.4, -23.1]}, "notes_on_the_results": {"doubts": ["These are the rates of the route through single ScBr3 alone, and neither the vapour's rate nor a ceiling on it: at 300 °C it's mostly oligomers, which may decompose far faster by themselves.", "The splitting of Sc2Br6 isn't counted as decomposition. In ωB97M-V, under 0.1% of the formula units in 10 Pa are single ScBr3 at 100 °C, and 17.3% at 400 °C. The total lacks their reactions with each other, and the oligomers' own channels."]}}, "AlH3(N(CH3)3)": {"fastest_at_400_°C": "AlH3(N(CH3)3) → AlH3 + N(CH3)3", "log10 of a ceiling on the calculated channels' forward rate per second at 200, 300 and 400 °C": {"ωB97M-V": [2.3, 4.2, 5.3], "PBE0-D3(BJ)": [2.3, 4.2, 5.3], "r²SCAN-D4": [2.0, 4.1, 5.2], "ωB97M(2)": [2.2, 4.2, 5.3], "CCSD(T)": [2.1, 4.1, 5.3]}}}}, "simulated_growth": {"about": "Simulated every 25 °C. Growth is the metal's atoms a nm² in the last cycle, and counts from 0.15. It's unlimited, as in chemical vapour deposition, if it's over 30 or if a dose of the precursor by itself still deposits over a quarter as much after 200 to 1,900 s of it, on the shared steps, which lack any traps or routes that this cycle's add. That deposit may then still be changing, by tenfold or more. What one reactant deposits otherwise is named at about that share, and etching is a net loss of the metal. Such rates assume an endless supply of gas. Self-limited growth needn't be saturated, since the cycle may clear the residues that stop a reactant by itself. A window is where growth is self-limited, the metal's share of the deposit is within 9 at.% of the film's, the precursor doesn't go on depositing with its residues, and no foreign solid is named. One is named only if it's favoured at the end of every dose (in unlimited growth, of the precursor's), among the elements and the incomplete set of compounds, nearly all binary, that were calculated. The face also has to hold over one atom a nm² of each of its foreign elements, even if only in whole ligands, so a solid may be favoured within a window too. Of several, the one that gains most for each of its atoms is named, though another may be more stable. All four functionals put every checked deposition from a halide, a carbonyl or RuO4 too far uphill, by about half of its enthalpy's mean size, so a lack of growth, or etching, may be false even where they agree.", "doubt": "In rev-vdW-DF2 ScBr3's dose is over 10,000 times its vapour pressure at 50 to 325 °C, so it would probably just condense there. The model doesn't let it, so any growth there may be false. Near or below the simulated amounts of N*, DFT's layers rebuild the face or react, so their saturation is unsure, and a real face may go on reacting.", "rev-vdW-DF2": {"outcomes": {"50 to 250 °C": "the cycles deposit an excess of the co-reactant's metal; the co-reactant by itself, from the clean face, goes on depositing its own metal", "275 to 300 °C": "the cycles deposit an excess of the co-reactant's metal", "325 to 350 °C": "the cycles deposit an excess of the co-reactant's metal, with solid AlN favoured; the co-reactant by itself, from the clean face, goes on depositing its own metal", "375 to 425 °C": "the cycles deposit an excess of the co-reactant's metal, off the film's composition, with solid AlN favoured; the co-reactant by itself, from the clean face, goes on depositing its own metal", "450 to 525 °C": "the cycles deposit an excess of the co-reactant's metal, off the film's composition, with solid AlN favoured; a dose converts or removes nearly all of the main solid within reach, so the amounts may depend on that assumed depth; the co-reactant by itself, from the clean face, goes on depositing its own metal", "550 to 650 °C": "the cycles deposit an excess of the co-reactant's metal, off the film's composition, with solid ScN favoured; a dose converts or removes nearly all of the main solid within reach, so the amounts may depend on that assumed depth; the co-reactant by itself, from the clean face, goes on depositing its own metal"}, "°C": [100, 150, 200, 250, 300, 350, 400], "Sc in a cycle": [0, 0, 0.0093, 0.014, 0.012, 0.088, 1.4], "Al in a cycle": [230000, 1900000, 8900000, 12000000, 12000000, 2900, 1000], "Sc from the precursor alone": [0, 0, 0, 0, 0, 0, 0], "atoms from AlH3(N(CH3)3) alone, in one dose after a long exposure of the clean face": [230000, 2000000, 9000000, 8400000, 0, 99, 6300], "still_changing_in_the_last_cycle": "350 to 425 °C"}, "r²SCAN+rVV10": {"outcomes": {"50 to 375 °C": "the cycles deposit an excess of the co-reactant's metal; the co-reactant by itself, from the clean face, goes on depositing its own metal", "400 to 450 °C": "the cycles deposit an excess of the co-reactant's metal, with solid AlN favoured; the co-reactant by itself, from the clean face, goes on depositing its own metal", "475 to 550 °C": "the cycles deposit an excess of the co-reactant's metal, off the film's composition, with solid AlN favoured; the co-reactant by itself, from the clean face, goes on depositing its own metal", "575 to 625 °C": "the cycles deposit an excess of the co-reactant's metal, off the film's composition, with solid AlN favoured; a dose converts or removes nearly all of the main solid within reach, so the amounts may depend on that assumed depth; the co-reactant by itself, from the clean face, goes on depositing its own metal", "650 °C": "the cycles deposit an excess of the co-reactant's metal, off the film's composition, with solid ScN favoured; a dose converts or removes nearly all of the main solid within reach, so the amounts may depend on that assumed depth; the co-reactant by itself, from the clean face, goes on depositing its own metal"}, "°C": [100, 150, 200, 250, 300, 350, 400], "Sc in a cycle": [0, 0, 0, 0, 0, 0.0062, 0.027], "Al in a cycle": [64000, 690000, 4200000, 12000000, 12000000, 11000000, 11000000], "Sc from the precursor alone": [0, 0, 0, 0, 0, 0, 0], "atoms from AlH3(N(CH3)3) alone, in one dose after a long exposure of the clean face": [64000, 690000, 4200000, 12000000, 29, 13, 27], "still_changing_in_the_last_cycle": "425 and 475 to 500 °C"}, "optB88-vdW": {"outcomes": {"50 to 225 °C": "the cycles deposit an excess of the co-reactant's metal; the co-reactant by itself, from the clean face, goes on depositing its own metal", "250 to 300 °C": "the cycles deposit an excess of the co-reactant's metal", "325 °C": "the cycles deposit an excess of the co-reactant's metal, with solid AlN favoured", "350 °C": "the cycles deposit an excess of the co-reactant's metal, off the film's composition, with solid AlN favoured", "375 °C": "the cycles deposit an excess of the co-reactant's metal, off the film's composition, with solid AlN favoured; the co-reactant by itself, from the clean face, goes on depositing its own metal", "400 °C": "growth, off the film's composition, with solid AlN favoured; a dose converts or removes nearly all of the main solid within reach, so the amounts may depend on that assumed depth; the co-reactant by itself, from the clean face, goes on depositing its own metal", "425 to 575 °C": "the cycles deposit an excess of the co-reactant's metal, off the film's composition, with solid AlN favoured; a dose converts or removes nearly all of the main solid within reach, so the amounts may depend on that assumed depth; the co-reactant by itself, from the clean face, goes on depositing its own metal", "600 to 650 °C": "the cycles deposit an excess of the co-reactant's metal, off the film's composition, with solid ScN favoured; a dose converts or removes nearly all of the main solid within reach, so the amounts may depend on that assumed depth; the co-reactant by itself, from the clean face, goes on depositing its own metal"}, "°C": [100, 150, 200, 250, 300, 350, 400], "Sc in a cycle": [0, 0, 0.022, 0.086, 0.087, 0.22, 2.9], "Al in a cycle": [28000, 290000, 1800000, 6700000, 12000000, 280, 23], "Sc from the precursor alone": [0, 0, 0, 0, 0, 0, 0], "atoms from AlH3(N(CH3)3) alone, in one dose after a long exposure of the clean face": [29000, 300000, 1800000, 0, 0, 0, 11], "still_changing_in_the_last_cycle": "350 to 425 and 475 to 500 °C"}, "RPBE": {"outcomes": {"50 to 300 °C": "the cycles deposit an excess of the co-reactant's metal; the co-reactant by itself, from the clean face, goes on depositing its own metal", "325 to 350 °C": "the cycles deposit an excess of the co-reactant's metal, off the film's composition; the co-reactant by itself, from the clean face, goes on depositing its own metal", "375 to 650 °C": "the cycles deposit an excess of the co-reactant's metal, off the film's composition; a dose converts or removes nearly all of the main solid within reach, so the amounts may depend on that assumed depth; the co-reactant by itself, from the clean face, goes on depositing its own metal"}, "°C": [100, 150, 200, 250, 300, 350, 400], "Sc in a cycle": [0, 0, 0.054, 0.073, 0.068, 1.0, 4.6], "Al in a cycle": [19000, 190000, 1100000, 3800000, 7800000, 9500000, 9100000], "Sc from the precursor alone": [0, 0, 0, 0, 0, 0, 0], "atoms from AlH3(N(CH3)3) alone, in one dose after a long exposure of the clean face": [19000, 180000, 1100000, 3800000, 7800000, 9500000, 9100000]}, "rev-vdW-DF2, if every adsorbate crowds every other": {"50 °C": "no growth of Al3Sc; the co-reactant by itself, from the clean face, goes on depositing its own metal", "75 to 300 °C": "the cycles deposit an excess of the co-reactant's metal; the co-reactant by itself, from the clean face, goes on depositing its own metal", "325 to 425 °C": "the cycles deposit an excess of the co-reactant's metal, off the film's composition; the co-reactant by itself, from the clean face, goes on depositing its own metal", "450 to 600 °C": "the cycles deposit an excess of the co-reactant's metal, off the film's composition, with solid AlN favoured; a dose converts or removes nearly all of the main solid within reach, so the amounts may depend on that assumed depth; the co-reactant by itself, from the clean face, goes on depositing its own metal", "625 to 650 °C": "the cycles deposit an excess of the co-reactant's metal, off the film's composition, with solid ScN favoured; a dose converts or removes nearly all of the main solid within reach, so the amounts may depend on that assumed depth; the co-reactant by itself, from the clean face, goes on depositing its own metal"}, "rev-vdW-DF2, if a metal atom can join or leave the film with one halogen, as at a kink": {"50 to 250 °C": "the cycles deposit an excess of the co-reactant's metal; the co-reactant by itself, from the clean face, goes on depositing its own metal", "275 to 300 °C": "the cycles deposit an excess of the co-reactant's metal, off the film's composition", "325 to 350 °C": "the cycles deposit an excess of the co-reactant's metal, off the film's composition, with solid AlN favoured; the co-reactant by itself, from the clean face, goes on depositing its own metal", "375 to 525 °C": "the cycles deposit an excess of the co-reactant's metal, off the film's composition, with solid AlN favoured; a dose converts or removes nearly all of the main solid within reach, so the amounts may depend on that assumed depth; the co-reactant by itself, from the clean face, goes on depositing its own metal", "550 to 650 °C": "the cycles deposit an excess of the co-reactant's metal, off the film's composition, with solid ScN favoured; a dose converts or removes nearly all of the main solid within reach, so the amounts may depend on that assumed depth; the co-reactant by itself, from the clean face, goes on depositing its own metal"}}, "one_simulated_cycle": {"about": "Cycle 100 of rev-vdW-DF2's simulation at 375 °C, on each nm². Only the largest amounts are given.", "doses": [{"dose": "ScBr3", "gases_given_off_less_taken_up": {"AlBr(g)": 0.63, "[ScBr3]2(g)": -0.2, "ScBr3(g)": 0.037}, "left_after_its_purge": {"N*": 16, "Al*": 14, "ScBr3*": 2.4, "C*": 0.17}, "change_in_solids": {"Al(s)": -1.3, "Al3Sc(s)": 0.21}}, {"dose": "AlH3(N(CH3)3)", "gases_given_off_less_taken_up": {"H2(g)": 640, "AlH3(N(CH3)3)(g)": -430, "N(CH3)3(g)": 430, "AlBr(g)": 0.46}, "left_after_its_purge": {"N*": 16, "Al*": 14, "ScBr3*": 2.3, "C*": 0.17}, "change_in_solids": {"Al(s)": 430, "Al3Sc(s)": 0.15}}]}, "simulated_window_up_to_400_°C": {"rev-vdW-DF2": "none", "r²SCAN+rVV10": "none", "optB88-vdW": "none", "RPBE": "none", "agreement": "No functional has one.", "rev-vdW-DF2, if every adsorbate crowds every other": "none", "rev-vdW-DF2, if a metal atom can join or leave the film with one halogen, as at a kink": "none"}}